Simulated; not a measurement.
{"formula": "ScTiGe", "space_group": "I4/mmm", "property": "a calculation that gave no result", "of": {"calculation": "magnetocrystalline anisotropy", "settings": {"functional": "r2SCAN", "self-consistent": false}}, "method": {"name": "magnetocrystalline anisotropy, for the crystal as relaxed in r²SCAN", "program": "dft"}, "notes": ["The remaining notes are on the crystal's structure and ground state.", "r²SCAN can give a metal moments that are too large, or that the real one lacks, and can choose the wrong order."], "caution": "The crystal's structure or ground state is in some doubt; see the notes after the results.", "structure": {"cell": {"a": 3.91, "c": 14.681}, "sites": [["Sc", "4e", 0, 0, 0.175], ["Ti", "4c", 0, 0.5, 0], ["Ge", "4e", 0, 0, 0.3689]], "relaxed_in": "r²SCAN", "starting_structure": "a calculated one from the Alexandria database"}, "ground_state": {"method": "r²SCAN", "program": "dft", "energy_above_hull_meV_per_atom": 17, "magnetic_order": "ferromagnetic"}, "notes_on_the_results": {"notes": ["The anisotropy is not settled, since the spins' response to spin–orbit coupling could not be solved.", "The remaining notes are on the crystal's structure and ground state.", "The crystal lies 17 meV per atom above another structure of this formula, one built by analogy with a form of LuTiGe, in space group P4/nmm."]}, "run_times": {"this_calculation": ["r²SCAN single point with force-theorem magnetic anisotropy, stopped by an error (6 atoms, 512 k-points, spin-polarised): 28 s on 16 vCPUs (Intel Xeon)."]}}